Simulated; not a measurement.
{"formula": "Zr4AgIn5", "space_group": "P4/mmm", "property": "electric field gradients and quadrupole couplings", "method": {"name": "r²SCAN", "program": "dft", "known_error": "In our tests on 74 crystals, 83 quadrupole couplings of various elements lay typically 10% from the measured ones, and within 25% four times in five, though small ones can be far off."}, "notes": ["The gradients are for atoms at rest. Vzz is the tensor's principal value of largest size. A coupling is the size of eQVzz/h, for the isotope's tabulated quadrupole moment Q (Stone, IAEA, INDC(NDS)-0833, 2021). A site's number counts its element's sites in the structure's order.", "Spin–orbit coupling is left out, which can move the gradients at and beside In. In our tests it moved some heavy elements' by next to nothing, and Bi's in Bi₂Se₃ by over half."], "caution": "Some of these results are doubtful; see the notes after them.", "values": {"sites": {"Zr1": {"Vzz_1e21_V_per_m2": 6.44, "asymmetry": 0.0, "isotope": "91Zr", "quadrupole_coupling_size_MHz": 27.4, "highest_NQR_line_MHz": 8.22}, "Zr2": {"Vzz_1e21_V_per_m2": 5.49, "asymmetry": 0.0, "isotope": "91Zr", "quadrupole_coupling_size_MHz": 23.4, "highest_NQR_line_MHz": 7.01}, "Ag": {"Vzz_1e21_V_per_m2": 0.88, "asymmetry": 0.0}, "In1": {"Vzz_1e21_V_per_m2": -14.5, "asymmetry": 0.0, "Vzz_axis": "along c", "isotope": "115In", "quadrupole_coupling_size_MHz": 271, "highest_NQR_line_MHz": 45.2}, "In2": {"Vzz_1e21_V_per_m2": -2.71, "asymmetry": 0.0, "Vzz_axis": "along c", "isotope": "115In", "quadrupole_coupling_size_MHz": 50.6, "highest_NQR_line_MHz": 8.43}, "In3": {"Vzz_1e21_V_per_m2": -14.3, "asymmetry": 0.0, "Vzz_axis": "along c", "isotope": "115In", "quadrupole_coupling_size_MHz": 267, "highest_NQR_line_MHz": 44.6}}}, "structure": {"cell": {"a": 3.168, "c": 21.415}, "sites": [["Zr", "2g", 0, 0, 0.192], ["Zr", "2g", 0, 0, 0.3972], ["Ag", "1a", 0, 0, 0], ["In", "1d", 0.5, 0.5, 0.5], ["In", "2h", 0.5, 0.5, 0.0915], ["In", "2h", 0.5, 0.5, 0.295]], "relaxed_in": "r²SCAN", "starting_structure": "a calculated one from the Alexandria database"}, "ground_state": {"method": "r²SCAN", "program": "dft", "energy_above_hull_meV_per_atom": 37, "magnetic_order": "none"}, "notes_on_the_results": {"notes": ["By Löwdin's projections, In1's p orbital along the axis of Vzz holds 0.95 electrons, and the two across it 0.73 each on average; In2's p orbital along the axis of Vzz holds 0.87 electrons, and the two across it 0.77 each on average; In3's p orbital along the axis of Vzz holds 0.95 electrons, and the two across it 0.73 each on average. These counts move charge from anions to cations, so they compare only between sites with like neighbours, and to about 0.03 electron. In our tests such counts followed large changes of a gradient, but not always those of about 10%.", "At Zr1, Zr2 and Ag, a coarser mesh of k-points may change the gradient by up to a quarter, or by 0.04 × 10²¹ V/m² where it is small."]}, "run_times": {"this_property": ["r²SCAN single point with electric field gradients, 2 runs (10 atoms): 10 s (900 k-points) and 15 s (1,944 k-points) on 16 vCPUs (AMD EPYC).", "r²SCAN single point (10 atoms, 484 k-points): 29 s on 4 vCPUs (AMD EPYC).", "Together these used 8.6 vCPU-minutes."]}}